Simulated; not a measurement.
{"formula": "CuNi2Br6", "space_group": "P-1", "property": "magnetic ground state among collinear orders", "method": {"name": "r²SCAN+U+rVV10 (U = 2.4 eV on Ni)", "program": "dft", "known_error": "On oxides and halides with a U in our tests, it told rightly whether a magnet has a net moment or is an antiferromagnet in 158 of 184, missed measured ordered moments by 0.3 μB on average, and gave an order to 10 of 11 that really have none. Its competing phases and elements may have used any of our builds. Put on one zero, their energies agreed within 0.13 meV per atom in nine of ten, but about one magnetic run in fifty ended in another state."}, "notes": ["The moments are spins alone, and a site's is that within a sphere whose radius is about 0.4 of its atom's shortest bond.", "A label such as Br1 counts that element's sites, in the structure's order.", "r²SCAN binds monovalent Cu in halides too weakly against divalent Cu and the metal, by 0.3 to 0.5 eV for each Cu atom in our tests against measurement. So it makes the real CuCl, CuBr and CuI unstable, and halides with less Cu too stable."], "caution": "Some of these results are doubtful; see the notes after them.", "structure": {"cell": {"a": 3.696, "b": 7.167, "c": 8.705, "alpha": 73.74, "beta": 89.67, "gamma": 77.55}, "sites": [["Cu", "1a", 0, 0, 0], ["Ni", "2i", 0.3195, 0.3368, 0.6684], ["Br", "2i", 0.0603, 0.9271, 0.2996], ["Br", "2i", 0.2986, 0.4002, 0.3663], ["Br", "2i", 0.3132, 0.2717, 0.9678]], "relaxed_in": "r²SCAN+U+rVV10 (U = 2.4 eV on Ni)", "starting_structure": "a calculated one from the Alexandria database"}, "values": {"magnetic_order": "antiferromagnetic", "kind_of_order_is_decided_in_this_method": false, "net_moment_μB_per_formula_unit": 0.0, "site_moments_μB": {"Cu": [0.51, -0.51], "Ni": [1.62, -1.62], "Br1": [0.16, -0.16, 0.08, -0.08], "Br2": [0.13, -0.13, 0.05, -0.05], "Br3": [0.13, -0.13, 0.04, -0.04]}, "list_of_orders_from_another_structure_or_filling": [{"order": "parallel spins", "energy_meV_per_magnetic_atom": 0}, {"order": "spins opposed in none of the Cu–Cu pairs at 3.63 Å, none of the Ni–Ni pairs at 3.63 Å, none at 3.67 Å, none of the Cu–Ni pairs at 3.70 Å and all of the Ni–Ni pairs at 5.97 Å", "energy_meV_per_magnetic_atom": 5.2}, {"order": "spins opposed in none of the Cu–Cu pairs at 3.63 Å, none of the Ni–Ni pairs at 3.63 Å, all at 3.67 Å, none of the Cu–Ni pairs at 3.70 Å and all of the Ni–Ni pairs at 5.97 Å", "energy_meV_per_magnetic_atom": 6.3}, {"order": "Cu opposed to Ni (spins opposed in none of the Cu–Cu pairs at 3.63 Å, none of the Ni–Ni pairs at 3.63 Å, none at 3.67 Å, all of the Cu–Ni pairs at 3.70 Å and none of the Ni–Ni pairs at 5.97 Å)", "energy_meV_per_magnetic_atom": 7.3}, {"order": "the ground state's order (spins opposed in half of the Cu–Cu pairs at 3.63 Å, half of the Ni–Ni pairs at 3.63 Å, 1/4 at 3.67 Å, 1/4 of the Cu–Ni pairs at 3.70 Å and half of the Ni–Ni pairs at 5.97 Å)", "energy_meV_per_magnetic_atom": 7.4}, {"order": "spins opposed in all of the Cu–Cu pairs at 3.63 Å, all of the Ni–Ni pairs at 3.63 Å, half at 3.67 Å, half of the Cu–Ni pairs at 3.70 Å and all of the Ni–Ni pairs at 5.97 Å", "energy_meV_per_magnetic_atom": 14.8}]}, "ground_state": {"method": "r²SCAN+U+rVV10", "program": "dft", "energy_above_hull_meV_per_atom": 16}, "notes_on_the_results": {"notes": ["The lowest orders lie so close that the rougher and the final runs rank them differently, so the kind of order isn't decided.", "By their coarse meshes of k-points, the list's energies can be several meV off.", "The runs in the list of orders had another structure, spin state or filling of the orbitals than the ground state, so their energies don't measure the coupling of its spins.", "The crystal's relaxation began in space group C2/m with 9 atoms in the primitive cell, and didn't keep that symmetry.", "Spins are opposed in half of the Cu–Ni pairs at 3.58 Å and in half of the Ni–Ni pairs at 3.65 Å. The spins form (1 0 −2) layers 2.8 Å apart, two up and two down.", "This is the lowest state found from 19 collinear starts. The list's distances and energies, per Cu or Ni atom, are from rougher runs with fewer k-points, on the structure to which parallel spins first relaxed. With the two compared states relaxed and with the full k-points, this state lies 1.3 meV per Cu or Ni atom below parallel spins. The list leaves out further states, from +8.1 up.", "Parallel spins gain 29 meV per Cu or Ni atom by a distortion that changes the crystal's symmetry, to which an opposed order led, and the comparison allows for that.", "The crystal has moments on Cu, which has no U, and in our tests on such compounds the gap in r²SCAN+U+rVV10 was typically a third of HSE06's."]}}